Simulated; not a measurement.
{"formula": "Ag3NiCl8", "space_group": "C2/m", "property": "relaxed structure and formation energy", "method": {"name": "r²SCAN+U+rVV10 (U = 2.4 eV on Ni)", "program": "dft", "known_error": "On oxides and halides with a U in our tests, it missed measured formation enthalpies by 0.03 eV per atom and volumes by 2% on average. Its competing phases and elements may have used any of our builds. Put on one zero, their energies agreed within 0.13 meV per atom in nine of ten, but about one magnetic run in fifty ended in another state."}, "notes": ["A learned potential took the relaxation's first steps, and DFT finished it. No distortion of lower symmetry was looked for, except any that an order of spins or orbitals brings, so the crystal may be unstable against one.", "The hull is built from a list of measured and predicted phases of these elements, in the same method. Most of those were relaxed by a learned potential and then loosely by DFT, which in a few left the potential's cell as it was.", "The energies of the metals with a U, and of O₂, F₂ and Cl₂, each have a shift that is fitted to measured formation enthalpies.", "The states at the Fermi level are averaged over about 0.1 eV.", "A label such as Ag1 counts that element's sites, in the structure's order.", "The formation energy is relative to fcc Ag, Ni's fitted energy and Cl₂'s fitted energy.", "Our list of phases has no other structure of this formula, so none was compared.", "r²SCAN+U+rVV10 can choose the wrong magnetic order, or give one to a crystal that really has none."], "caution": "Some of these results are doubtful; see the notes after them.", "values": {"formation_energy_eV_per_atom": -0.611, "energy_above_hull_meV_per_atom": 16, "band_gap_eV": 0.0, "states_at_fermi_level_per_eV_per_atom": 0.33, "unenhanced_sommerfeld_coefficient_mJ_per_K2_per_mol_of_atoms": 0.79, "density_g_per_cm3": 4.05, "volume_Å3_per_atom": 22.77, "magnetic_order": "antiferromagnetic", "kind_of_order_is_decided_in_this_method": true, "net_moment_μB_per_formula_unit": 0.0, "dimensions_of_bonding": 2, "is_polar": false, "nearest_neighbours_Å": {"Ni–Cl": 2.4, "Ag–Cl": 2.44}, "neighbours": {"Ag1": "6 Cl (4 at 2.45 and 2 at 2.99 Å) [AgCl₆ octahedron, uneven bonds, angles 85 to 95°]", "Ag2": "6 Cl (2 at 2.44, 2 at 2.53 and 2 at 2.94 Å) [AgCl₆ octahedron, uneven bonds, angles 79 to 101°]", "Ni": "6 Cl (4 at 2.40 and 2 at 2.49 Å) [NiCl₆ octahedron]", "Cl1": "3 Ag (2 at 2.44 and 1 at 2.99 Å, the nearest two 93° apart)", "Cl2": "1 Ni at 2.49 Å and 2 Ag at 2.53 Å", "Cl3": "1 Ni at 2.40 Å and 2 Ag at 2.45 and 2.94 Å"}, "shortest_distances_of_other_pairs_Å": {"Ag–Ag": 3.53, "Ag–Ni": 3.53}, "lowest_mixture_of_other_formulas": [{"formula": "Ag3Cl5", "space_group": "C2/m", "share_of_atoms": 0.667, "formation_energy_eV_per_atom": -0.551, "structure_is_by_analogy": true}, {"formula": "NiCl2", "space_group": "R-3m", "share_of_atoms": 0.25, "formation_energy_eV_per_atom": -1.039, "structure_is_from": "the Materials Project"}, {"formula": "Cl2", "share_of_atoms": 0.083}], "energy_above_that_mixture_meV_per_atom": 16}, "structure": {"cell": {"a": 13.603, "b": 7.07, "c": 6.874, "beta": 124.26}, "sites": [["Ag", "2a", 0, 0, 0], ["Ag", "4e", 0.25, 0.25, 0], ["Ni", "2b", 0, 0.5, 0], ["Cl", "4i", 0.2652, 0, 0.2606], ["Cl", "4i", 0.2788, 0, 0.7736], ["Cl", "8j", 0.0105, 0.255, 0.2518]], "relaxed_in": "r²SCAN+U+rVV10 (U = 2.4 eV on Ni)", "before_relaxation": {"source": "a calculated one from the Alexandria database", "space_group": "C2/m", "cell": {"a": 14.609, "b": 7.256, "c": 7.102, "beta": 118.43}, "sites": [["Ag", "2a", 0, 0, 0], ["Ag", "4e", 0.25, 0.25, 0], ["Ni", "2b", 0, 0.5, 0], ["Cl", "4i", 0.2336, 0, 0.2193], ["Cl", "4i", 0.2977, 0, 0.807], ["Cl", "8j", 0.0028, 0.2845, 0.2253]]}}, "notes_on_the_results": {"notes": ["Through its 6 Cl, each Ag shares edges with 4 Ag and 2 Ni. Through its 6 Cl, Ni shares edges with 6 Ag.", "The strongest bonds, judged by their lengths, form layers, and the shortest contact between those is Cl–Cl at 3.43 Å.", "Occupations of the d shells' natural orbitals, out of 1 for each spin, with U = 2.4 eV on Ni: Ni, majority 1.00 × 5 and minority 1.00, 0.99 × 2, 0.19, 0.15.", "The electrons with a U may settle in several states, and this is the lowest that a search found in this cell.", "The crystal comes out as a metal with its U, which suits insulators: a U favours moments, and an order of charges or orbitals that would open a gap can be missed."]}, "run_times": {"relaxation_and_ground_state": ["The learned potential PET-OMat, first guess at the structure, which DFT may not use (12 atoms): 7 s on 4 vCPUs (AMD EPYC).", "r²SCAN+U+rVV10 single point, 3 runs (12 atoms): from 8 s (72 k-points, light settings) to 21 s (32 k-points, spin-polarised) on 4 vCPUs (Intel Xeon), summing to 42 s.", "r²SCAN+U+rVV10 single point, 29 runs (spin-polarised, light settings): from 8 s (12 atoms, 72 k-points) to 47 s (24 atoms, 32 k-points) on 16 vCPUs (Intel Xeon), summing to 9.1 min.", "r²SCAN+U+rVV10 search for the lowest filling of the orbitals, 2 runs (spin-polarised, light settings): 46 s (24 atoms, 9 k-points) and 3.9 min (12 atoms, 8 k-points) on 4 vCPUs (Intel Xeon).", "r²SCAN+U+rVV10 relaxation, 7 runs (spin-polarised): from 31 s (12 atoms, 384 k-points, 2 steps) to 5.5 min (24 atoms, 60 k-points, 9 steps) on 16 vCPUs (Intel Xeon), summing to 11 min.", "r²SCAN+U+rVV10 single point (24 atoms, 36 k-points, spin-polarised, light settings): 4.7 min on 16 vCPUs (Intel Xeon).", "r²SCAN+U+rVV10 single point with band energies (24 atoms, 192 k-points, bands at 141 k-points, spin-polarised): 3.5 min on 16 vCPUs (Intel Xeon).", "Together these used 7.9 vCPU-hours."]}}